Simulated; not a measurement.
{"formula": "La6AlSb2", "space_group": "P-62m", "property": "Mössbauer parameters", "of": {"nucleus": "121Sb"}, "method": {"name": "r²SCAN+rVV10", "program": "dft", "known_error": "In our tests its isomer shifts missed 16 measured ones by 0.5 mm/s on average, and its quadrupole couplings missed 83 measured ones of various elements, three of them Sb's, by 10% in the median."}, "notes": ["The parameters are for atoms at rest. Velocities are for the γ ray of 37.13 keV. The coupling is eQVzz, for the ground level's tabulated quadrupole moment Q of −543 mb (Stone, IAEA, INDC(NDS)-0833, 2021).", "The hyperfine field rests on the calculated magnetic order, leaves out its orbital and dipolar parts, and isn't given as a value. At Sb in Pd₂MnSb it was 15% too large (Phys. Rev. C 13, OSTI 7362589).", "The isomer shift is against InSb, from the density at the nucleus by a straight line that is fitted to the measured shifts of 16 sites. In our tests that line put InSb itself at +0.47 mm/s, and not at zero. How well it ranks similar crystals hasn't been tested.", "Spin–orbit coupling is left out, which can move the gradients at and beside Sb. In our tests it moved some heavy elements' by next to nothing, and Bi's in Bi₂Se₃ by over half.", "The gradients are those of the magnetic state, whose order, uneven filling of the orbitals or slight distortion can give a site a gradient or an asymmetry that the structure's symmetry forbids.", "The remaining notes are on the crystal's structure and ground state.", "r²SCAN+rVV10 can give a metal moments that are too large, or that the real one lacks, and can choose the wrong order."], "structure": {"cell": {"a": 8.663, "c": 4.62}, "sites": [["La", "3f", 0.4125, 0, 0], ["La", "3g", 0.7523, 0, 0.5], ["Al", "1a", 0, 0, 0], ["Sb", "2d", "1/3", "2/3", 0.5]], "relaxed_in": "r²SCAN+rVV10", "starting_structure": "a calculated one from the Alexandria database"}, "values": {"sites": {"Sb": {"isomer_shift_mm_per_s": 1.35, "quadrupole_coupling_mm_per_s": -1.17, "Vzz_1e21_V_per_m2": 2.66, "asymmetry": 0, "Vzz_axis": "along c", "contact_hyperfine_field_T": null}}}, "ground_state": {"method": "r²SCAN+rVV10", "program": "dft", "energy_above_hull_meV_per_atom": 22, "magnetic_order": "ferromagnetic"}, "notes_on_the_results": {"notes": ["At Sb the calculation gives a contact hyperfine field of +6.0 T, counted as positive along the crystal's net spin moment.", "By Löwdin's projections, Sb's valence shell holds 1.53 s and 3.82 p electrons, of which the p orbital along the axis of Vzz holds 1.28 electrons, and the two across it 1.27 each on average. These counts move charge from anions to cations, so they compare only between sites with like neighbours, and to about 0.03 electron. In our tests an imbalance of under 0.2 electron followed the gradient poorly. In a few test crystals an s electron was worth about −19 mm/s of shift, and a p electron +1."]}, "run_times": {"this_property": ["r²SCAN+rVV10 single point with electric field gradients, 2 runs (9 atoms, spin-polarised): 64 s (896 k-points) and 2.0 min (1,800 k-points) on 16 vCPUs (AMD EPYC).", "r²SCAN+rVV10 single point (9 atoms, 396 k-points, spin-polarised): 61 s on 16 vCPUs (AMD EPYC).", "Together these used 65 vCPU-minutes."]}}